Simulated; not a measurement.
{"reaction": "[Pt(H₂O)₄]²⁺ + C₆H₅N₃ ⇌ [Pt(C₆H₅N₃)(H₂O)₃]²⁺ + H₂O", "what": "Binding of C₆H₅N₃, to give Pt(II) with 1 × benzotriazole, at a net charge of +2", "ligand": {"name": "benzotriazole", "as_a_neutral_molecule": "C₆H₅N₃", "SMILES_without_its_movable_protons,_and_with_its_donors_numbered": "c12ccccc1[n-:1][n:2][n:3]2"}, "about": "An equilibrium in water at 25 °C and infinite dilution, of the sort that decides what wet etches, cleans and polishes dissolve and keep in solution. A complex here has one central atom, and is given in its lowest form found, with whatever number of bound waters that has. Ions and ligands are crossed to fill series, so many of these species would really precipitate, polymerise or react further, or form too slowly to be seen, and none of that is considered.", "series": ["Binding of C₆H₅N₃, to give M(II) with 1 × benzotriazole, at a net charge of +2", "Binding of L, with a charge of 0, to give Pt(II) with 1 × L, at a net charge of +2", "Binding of C₆H₅N₃, to give Pt(II) with n × benzotriazole, at a net charge of +2"], "method": {"solvent": "There are two models of the water, both inside a continuum. The fuller one gives each solute 12 explicit outer waters, beyond any that are bound to its centre. The other has no outer waters. The continuum has no hydrogen bonds, and hydrates small or highly charged ions too weakly, so without outer waters a reaction that neutralises charge is often too favourable by many powers of ten.", "structures": "The learned potential OrbMol-v2, with a cheap continuum and corrections from DFT, searched the number of bound waters, the donors, the protons' places, the shape and the conformation. The lowest forms were then relaxed in B3LYP-D4 by PySCF, in C-PCM water with SMD's radii, with def2-SVP on H to F, def2-TZVP on heavier atoms (less the main groups' f functions), and diffuse functions on N, chalcogens and halogens. They were ranked by their free energy in ωB97M-V, the main method, less 8 kJ/mol for each bound water, which is our estimate of its gain from outer waters. The lowest was given outer waters, as were any close second and any likely form with one or two more bound waters, which may last only among outer ones. The lowest of those was then taken, by that method and the potential's vibrations, or by DFT's own where those were in doubt. It's used in every method. The model with no outer waters uses the form from which that cluster was begun, which needn't be its own lowest. Except under its clusters, a species is described below as it is with no outer waters.", "outer_waters": "The learned potential searched about 250 arrangements of the outer waters on that form, and B3LYP-D4 relaxed the whole of the likeliest cluster in which the solute keeps its protons and ligands. Its vibrations are from one-sided differences of DFT's forces, less the potential's estimate of their anharmonic error. A solute X has the chemical potential of X(H₂O)₁₂, less that of (H₂O)₁₂ at a twelfth of the liquid's concentration. One minimum so stands for the liquid's many arrangements. Bound waters may come off as it relaxes, which leaves more than 12 outer ones, and those further ones are subtracted at water's own chemical potential. The solute's conformation isn't searched again among the waters, so it may keep an inner hydrogen bond that they would really open. A free ligand, or an ion with only water's ligands, usually has the mean of two or three independent searches. Any CCSD(T) value with outer waters is ωB97M-V's, plus what CCSD(T) changes in the reaction without them, in which each proton is for this counted as H₃O⁺ less H₂O. There is none if a species has another form among the waters.", "free_energies": "All methods share the terms for nuclear motion: a rigid rotor with B3LYP-D4's unscaled harmonic vibrations, from differences of its forces, with Grimme's free-rotor entropy for modes under about 100 cm⁻¹. Small imaginary wavenumbers, which waters' nearly free turns often give, count as real. The terms include the spin's multiplicity and the symmetry number, which for a complex and its clusters is that of its donors on the nearest ideal polyhedron, halved if it's chiral and its ligand isn't. A linear complex has the whole molecule's, if that is larger. Other forms, conformers and orbital degeneracy aren't counted. Solutes are at 1 mol/L, and water is the pure liquid.", "energies": "Final energies are single points by PySCF, in the def2-TZVPD basis with density fitting, in SMD's continuum of water at 25 °C, with SMD18's radii for Br and I and at least 2 Å for each metal. Elements past Kr have def2's scalar-relativistic core potentials, and there is no other relativity, no spin–orbit coupling and no counterpoise correction. The second continuum is C-PCM, with 1.2 times the van der Waals radii (1.32 Å for H, and at least 2.4 Å for metals) and no surface tensions. The values in a vacuum are on the same structures. There most ions with two or more negative charges don't bind their last electrons, which only the basis holds in. CCSD(T) is a composite estimate of its basis limit in a vacuum, with ωB97M-V's solvation energy added: Hartree–Fock in quadruple zeta, MP2's correlation extrapolated from triple and quadruple zeta (both by PySCF), and Psi4's DLPNO-CCSD(T) less its local MP2 in triple zeta, with its normal cut-offs, but for a tight one on pairs and looser ones on triples. The bases are jun-cc-pV(n+d)Z for H, B to F and Al to Cl, cc-pwCVnZ for the d block, and aug-cc-pwCVnZ less its highest diffuse shell for the heavier p block, with core potentials from Cu on. The d block's outer cores and the heavier p block's d shells are correlated, and other cores are frozen. On 14 small reactions of ours, the local approximation was 0.014 eV (0.6% of their mean size) from canonical CCSD(T) on average, and at most 0.04 eV (3%), and bound every complex a little too weakly.", "water": "With outer waters, a water molecule's chemical potential is the step from (H₂O)₁₂ to (H₂O)₁₃, by the means of about 16 searches of each. Without them, it's that of one molecule in the continuum, at 55.34 mol/L.", "properties": "Charges, spins and Wiberg's bond orders are of ωB97M-V's orbitals in SMD, in intrinsic atomic orbitals that are built on the free atoms' Hartree–Fock orbitals. The frontier levels are that calculation's too, where the lowest empty one is often a diffuse state, and the dipole is about the centre of mass.", "tests": "Of 464 species that were searched again with twice the starts, 13 came out over 14 kJ/mol lower with outer waters, which is 2.5 powers of ten in a constant, and 13 as much higher. The largest fall was 25 kJ/mol. Of 925 searches of outer waters on ions that had several, 1 ended over 25 kJ/mol above their middle one, or the lower of two. Such a stray is left out, but wouldn't be noticed in a complex with a ligand, which nearly always has only one. In 189 reactions with no outer waters, ωB97M-V/def2-QZVPPD was 2.9 kJ/mol from the main method on average (4.2% of their free energies' mean size). In 189 reactions with no outer waters, ωB97M-V by Psi4 was 0.9 kJ/mol from the main method on average (1.3% of their free energies' mean size).", "runs": "The runs below include those on rival forms, whose warnings needn't apply to the forms that are used."}, "results": [{"model": "with 12 outer waters", "equation": "[Pt(H₂O)₄]²⁺ + C₆H₅N₃ ⇌ [Pt(C₆H₅N₃)(H₂O)₃]²⁺ + H₂O", "known_error": "Against 553 binding constants that were measured, or follow from measured constants, ωB97M-V's values with 12 outer waters were 2.5 powers of ten off on average (50% of their mean size), with a mean error of +1.8. The other methods' average misses were: PBE0-D3(BJ) 3.3, r²SCAN-D4 2.9, CCSD(T) 2.5 (on 131). Between like-charged cases that differ only in the ion or the ligand, the 2741 changes were off by 67% of their measured mean size, and 92% of the 1754 of a power of ten or more had the right sign. Within one oxidation state, the 2708 changes were off by 67% of their measured mean size, and 92% of the 1736 of a power of ten or more had the right sign. The check of ωB97M-V, whose marks were 2 powers of ten, 50% and 85%, was missed. For the 270 with a ligand that we class, like this one, as binding by one donor, the mean error was +0.3, with a standard deviation of 1.9. For the 78 with this case's charges, the mean error was +2.4, with a standard deviation of 1.8. Too few have this ion or this ligand to give an error for those.", "scatter": "Independent searches of one solute's outer waters scatter by about 6 kJ/mol, which here is a standard deviation of about 1.3 in the value.", "log₁₀ K of binding": {"ωB97M-V": 10.9, "PBE0-D3(BJ)": 11.5, "r²SCAN-D4": 11.8, "CCSD(T)": 12.0}, "agreement": "The 4 methods agree in sign, and span 1.1, or 10% of ωB97M-V's value. They share the structures and the model of the water, whose errors aren't in that spread."}, {"model": "with no outer waters", "equation": "[Pt(H₂O)₄]²⁺ + C₆H₅N₃ ⇌ [Pt(C₆H₅N₃)(H₂O)₃]²⁺ + H₂O", "known_error": "Against 553 binding constants that were measured, or follow from measured constants, ωB97M-V's values with no outer waters were 9.3 powers of ten off on average (185% of their mean size), with a mean error of +9.3. The other methods' average misses were: PBE0-D3(BJ) 10.0, r²SCAN-D4 10.1, LC-ωPBE-D3(BJ) 10.4, CCSD(T) 9.1 (on 188). Between like-charged cases that differ only in the ion or the ligand, the 2741 changes were off by 121% of their measured mean size, and 93% of the 1754 of a power of ten or more had the right sign. Within one oxidation state, the 2708 changes were off by 120% of their measured mean size, and 93% of the 1736 of a power of ten or more had the right sign. The check of ωB97M-V, whose marks were 2 powers of ten, 50% and 85%, was missed. For the 270 with a ligand that we class, like this one, as binding by one donor, the mean error was +6.9, with a standard deviation of 5.1. For the 78 with this case's charges, the mean error was +4.3, with a standard deviation of 3.5. Too few have this ion or this ligand to give an error for those.", "log₁₀ K of binding": {"ωB97M-V": 10.8, "PBE0-D3(BJ)": 12.7, "r²SCAN-D4": 12.5, "LC-ωPBE-D3(BJ)": 12.6, "CCSD(T)": 12.0}, "agreement": "The 5 methods agree in sign, and span 1.9, or 18% of ωB97M-V's value. They share the structures and the model of the water, whose errors aren't in that spread.", "in_another_continuum": {"ωB97M-V in C-PCM": 13.9}}], "free_energy's_parts_kJ_per_mol": {"ωB97M-V energy in a vacuum": -262.3, "ωB97M-V SMD solvation": 183.8, "B3LYP-D4 nuclear motion, with spin and symmetry": 16.7, "total with no outer waters": -61.7, "ωB97M-V change to the model with outer waters": -0.4, "total with 12 outer waters": -62.1}, "species": [{"species": "[Pt(H₂O)₄]²⁺", "spin": "singlet", "spins_tried": ["singlet"], "coordination_number": 4, "shape": "square planar", "bonds_to_the_centre": [{"donor": "H₂O", "B3LYP-D4_lengths_Å": [2.039, 2.04, 2.04, 2.041], "ωB97M-V_bond_orders": [0.38, 0.38, 0.38, 0.38]}], "ωB97M-V_charges_e": {"Pt": 0.98, "H₂O, on average": 0.25}, "most_positive_proton": {"on": "O", "ωB97M-V_charge_e": 0.46, "B3LYP-D4_bond_length_Å": 0.976}, "ωB97M-V_levels_eV": {"highest filled": -10.311, "lowest empty": 0.051}, "ωB97M-V_dipole_D": 0.65, "ωB97M-V_SMD_solvation_energy_kJ_per_mol": -997.2, "CCSD_T1_diagnostic": 0.0139, "B3LYP-D4_zero_point_energy_kJ_per_mol": 272.6, "B3LYP-D4_symmetric_stretch_of_the_bonds_to_the_centre_cm⁻¹": 499, "symmetry_number": 8, "searched": {"relaxations by the learned potential": 264, "constitutions ranked by DFT": 3, "forms that DFT began to relax": 5}, "its_clusters_with_outer_waters": [{"hydrogen_bonds_given_to_the_outer_waters": 8, "hydrogen_bonds_taken_from_them": 1, "ωB97M-V_charge_on_them_e": 0.76, "B3LYP-D4_bonds_to_the_centre_Å": {"H₂O": [2.037, 2.038, 2.044, 2.045]}, "ωB97M-V_chemical_potential_less_that_with_no_outer_waters_kJ_per_mol": -75.3}, {"hydrogen_bonds_given_to_the_outer_waters": 8, "hydrogen_bonds_taken_from_them": 2, "ωB97M-V_charge_on_them_e": 0.74, "B3LYP-D4_bonds_to_the_centre_Å": {"H₂O": [2.038, 2.041, 2.043, 2.046]}, "ωB97M-V_chemical_potential_less_that_with_no_outer_waters_kJ_per_mol": -69.6}, {"hydrogen_bonds_given_to_the_outer_waters": 8, "hydrogen_bonds_taken_from_them": 2, "ωB97M-V_charge_on_them_e": 0.74, "B3LYP-D4_bonds_to_the_centre_Å": {"H₂O": [2.037, 2.042, 2.043, 2.05]}, "ωB97M-V_chemical_potential_less_that_with_no_outer_waters_kJ_per_mol": -62.2}]}, {"species": "C₆H₅N₃", "spin": "singlet", "the_ligands'_movable_protons_are_on": {"ring N (like atom 1)": 1}, "most_positive_proton": {"on": "N", "ωB97M-V_charge_e": 0.377, "B3LYP-D4_bond_length_Å": 1.019}, "ωB97M-V_most_negative_donor's_charge_e": -0.27, "ωB97M-V_levels_eV": {"highest filled": -8.981, "lowest empty": 0.652}, "ωB97M-V_dipole_D": 5.94, "ωB97M-V_SMD_solvation_energy_kJ_per_mol": -43.2, "CCSD_T1_diagnostic": 0.0121, "B3LYP-D4_zero_point_energy_kJ_per_mol": 279.1, "symmetry_number": 1, "searched": {"relaxations by the learned potential": 176, "constitutions ranked by DFT": 2, "forms that DFT began to relax": 2}, "its_clusters_with_outer_waters": [{"hydrogen_bonds_given_to_the_outer_waters": 1, "hydrogen_bonds_taken_from_them": 2, "ωB97M-V_charge_on_them_e": -0.08, "ωB97M-V_chemical_potential_less_that_with_no_outer_waters_kJ_per_mol": 19.0}, {"hydrogen_bonds_given_to_the_outer_waters": 1, "hydrogen_bonds_taken_from_them": 2, "ωB97M-V_charge_on_them_e": -0.08, "ωB97M-V_chemical_potential_less_that_with_no_outer_waters_kJ_per_mol": 19.6}, {"hydrogen_bonds_given_to_the_outer_waters": 1, "hydrogen_bonds_taken_from_them": 2, "ωB97M-V_charge_on_them_e": -0.07, "ωB97M-V_chemical_potential_less_that_with_no_outer_waters_kJ_per_mol": 11.4}]}, {"species": "[Pt(C₆H₅N₃)(H₂O)₃]²⁺", "spin": "singlet", "spins_tried": ["singlet"], "coordination_number": 4, "shape": "square planar", "opposite_each_other": ["H₂O and H₂O", "H₂O and ring N (like atom 1) of C₆H₅N₃"], "bonds_to_the_centre": [{"donor": "ring N (like atom 1) of C₆H₅N₃", "B3LYP-D4_lengths_Å": [1.983], "ωB97M-V_bond_orders": [0.52]}, {"donor": "H₂O", "B3LYP-D4_lengths_Å": [2.041, 2.046, 2.076], "ωB97M-V_bond_orders": [0.38, 0.37, 0.31]}], "ωB97M-V_charges_e": {"Pt": 0.94, "C₆H₅N₃": 0.34, "H₂O, on average": 0.24}, "the_ligands'_movable_protons_are_on": {"ring N (like atom 1)": 1}, "most_positive_proton": {"on": "O", "ωB97M-V_charge_e": 0.46, "B3LYP-D4_bond_length_Å": 0.976}, "ωB97M-V_levels_eV": {"highest filled": -9.407, "lowest empty": -0.011}, "ωB97M-V_dipole_D": 5.41, "ωB97M-V_SMD_solvation_energy_kJ_per_mol": -825.8, "CCSD_T1_diagnostic": 0.0133, "B3LYP-D4_zero_point_energy_kJ_per_mol": 490.7, "symmetry_number": 2, "searched": {"relaxations by the learned potential": 440, "constitutions ranked by DFT": 23, "forms that DFT began to relax": 9}, "B3LYP-D4_harmonic_wavenumbers_cm⁻¹": "26 41 66 81 108 157 163 168 191 195 220 223 271 342 443 448 464 483 485 554 578 623 657 658 676 700 710 772 790 799 803 841 876 884 918 992 1016 1034 1074 1133 1148 1200 1267 1311 1333 1374 1430 1433 1485 1545 1589 1593 1600 1652 1677 3198 3208 3225 3226 3562 3682 3686 3694 3750 3752 3762", "B3LYP-D4_atoms_Å": "Pt 0.000 0.000 0.000; C 1.635 -0.270 -3.826; C 1.510 -0.354 -5.222; C 0.213 -0.367 -5.711; C -0.921 -0.302 -4.855; C -0.797 -0.220 -3.477; C 0.515 -0.203 -2.974; N 1.022 -0.132 -1.695; N 2.326 -0.153 -1.711; N 2.701 -0.236 -2.972; H 2.383 -0.405 -5.873; H 0.052 -0.430 -6.790; H -1.917 -0.319 -5.302; H -1.660 -0.172 -2.813; O -1.121 0.166 1.740; O -0.759 1.789 -0.640; O 0.706 -1.795 0.668; H -0.711 0.759 2.397; H 1.656 -1.770 0.891; H -1.577 2.041 -0.172; H -0.132 2.525 -0.504; H 0.597 -2.520 0.023; H -1.256 -0.686 2.196; H 3.698 -0.265 -3.194", "its_clusters_with_outer_waters": [{"hydrogen_bonds_given_to_the_outer_waters": 7, "hydrogen_bonds_taken_from_them": 2, "ωB97M-V_charge_on_them_e": 0.64, "B3LYP-D4_bonds_to_the_centre_Å": {"ring N (like atom 1) of C₆H₅N₃": [1.985], "H₂O": [2.037, 2.042, 2.064]}, "ωB97M-V_chemical_potential_less_that_with_no_outer_waters_kJ_per_mol": -61.7}], "the_first_cluster's_B3LYP-D4_atoms_Å": "Pt 0.000 0.000 0.000; C -0.047 -0.650 -4.117; C -0.723 -0.696 -5.349; C -2.062 -0.339 -5.320; C -2.718 0.048 -4.117; C -2.054 0.091 -2.902; C -0.694 -0.266 -2.926; N 0.258 -0.346 -1.938; N 1.396 -0.732 -2.443; N 1.236 -0.919 -3.738; H -0.218 -0.995 -6.268; H -2.638 -0.354 -6.248; H -3.776 0.316 -4.158; H -2.547 0.383 -1.975; O -0.336 0.329 2.010; O -0.535 1.906 -0.483; O 0.483 -1.921 0.493; H -0.648 1.251 2.235; H 1.393 -1.961 0.918; H -1.487 2.050 -0.166; H 0.034 2.569 0.012; H 0.517 -2.560 -0.288; H 0.502 0.161 2.552; H 2.035 -1.336 -4.283; O -2.965 2.154 0.442; H -3.599 2.327 -0.296; H -3.170 1.253 0.793; O 3.792 -1.414 -1.009; H 4.565 -0.839 -1.229; H 3.013 -1.027 -1.467; O -4.572 2.646 -1.731; H -4.147 2.239 -2.503; H -5.451 2.236 -1.694; O -1.280 2.787 2.553; H -2.037 2.802 1.928; H -1.645 2.968 3.433; O 0.603 -3.604 -1.521; H 1.532 -3.694 -1.845; H 0.338 -4.497 -1.254; O 0.805 3.660 0.979; H 0.183 3.519 1.727; H 1.658 3.320 1.291; O 1.908 -0.090 3.273; H 1.822 -0.529 4.133; H 2.373 -0.739 2.692; O 3.281 -2.329 -4.845; H 3.384 -2.898 -4.044; H 4.137 -1.889 -4.960; O 3.233 -3.668 -2.430; H 3.760 -4.457 -2.234; H 3.600 -2.944 -1.862; O 2.937 -1.897 1.474; H 3.302 -2.744 1.774; H 3.376 -1.693 0.603; O 6.003 0.111 -1.558; H 6.204 0.174 -2.505; H 5.919 1.033 -1.266; O -3.182 -0.350 1.590; H -3.762 -0.391 2.365; H -2.276 -0.361 1.952"}], "run_times": ["a search by a learned potential (OrbMol-v2, with a cheap continuum), with single points by B3LYP-D4 in C-PCM water in PySCF, 3 runs (3 to 14 atoms): 18 to 173 s each on 8 vCPUs (AMD EPYC, Intel Xeon).", "relaxation of the likeliest forms by B3LYP-D4 in C-PCM water, in PySCF, 3 runs (3 to 14 atoms): 17 to 214 s each on 4 vCPUs (AMD EPYC).", "a search by a learned potential (OrbMol-v2, with a cheap continuum), with single points and forces by B3LYP-D4 in C-PCM water in PySCF (13 atoms): 95 s on 8 vCPUs (AMD EPYC).", "vibrations by B3LYP-D4 in C-PCM water, in PySCF, 4 runs (3 to 14 atoms): 5 to 401 s each on 4 vCPUs (AMD EPYC, Intel Xeon).", "def2-TZVPD single points in PySCF, in four functionals in SMD water, and in ωB97M-V also in C-PCM and a vacuum, 9 runs (3 to 24 atoms): 11 to 1,286 s each on 4 vCPUs (AMD EPYC, Intel Xeon).", "relaxation of the likeliest forms by B3LYP-D4 in C-PCM water, in PySCF, 2 runs (13 to 24 atoms): 69 to 1,209 s each on 8 vCPUs (AMD EPYC).", "a search of outer waters by a learned potential (OrbMol-v2, with a cheap continuum), 7 runs (49 to 60 atoms): 425 to 1,341 s each on 32 vCPUs (AMD EPYC, Intel Xeon).", "relaxation with outer waters by B3LYP-D4 in C-PCM water, in PySCF, 7 runs (49 to 60 atoms): 501 to 2,603 s each on 16 vCPUs (AMD EPYC, Intel Xeon).", "vibrations with outer waters by B3LYP-D4 in C-PCM water, in PySCF, 15 runs (49 to 60 atoms): 1,050 to 2,749 s each on 32 vCPUs (AMD EPYC, Intel Xeon).", "def2-TZVPD single points in PySCF, in three functionals in SMD water, 6 runs (49 to 50 atoms): 696 to 1,136 s each on 16 vCPUs (AMD EPYC, Intel Xeon).", "a search by a learned potential (OrbMol-v2, with a cheap continuum), with single points and forces by B3LYP-D4 in C-PCM water in PySCF, 2 runs (27 atoms): 377 to 484 s each on 16 vCPUs (AMD EPYC, Intel Xeon).", "vibrations by B3LYP-D4 in C-PCM water, in PySCF (24 atoms): 627 s on 16 vCPUs (AMD EPYC).", "def2-TZVPD single points in PySCF, in three functionals in SMD water (60 atoms): 1,585 s on 32 vCPUs (AMD EPYC)."]}